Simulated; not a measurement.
{"formula": "Y2Cu2GeSi", "space_group": "P-6m2", "property": "band gap", "method": {"name": "HSE06, without phonons or spin–orbit coupling", "program": "dft", "known_error": "In our tests HSE06 closed several narrow gaps, of up to 0.3 eV, and an optical one of 0.75 eV. A zero can also be false where the real crystal has a lower symmetry."}, "values": {"band_gap_eV": 0.0}, "structure": {"cell": {"a": 4.142, "c": 7.619}, "sites": [["Y", "2g", 0, 0, 0.2485], ["Cu", "1c", "1/3", "2/3", 0], ["Cu", "1f", "2/3", "1/3", 0.5], ["Ge", "1d", "1/3", "2/3", 0.5], ["Si", "1e", "2/3", "1/3", 0]], "relaxed_in": "r²SCAN", "starting_structure": "a calculated one from the Open Quantum Materials Database"}, "ground_state": {"method": "r²SCAN", "program": "dft", "energy_above_hull_meV_per_atom": 2, "band_gap_eV": 0.0, "magnetic_order": "none"}, "run_times": {"this_property": ["HSE06 single point with band energies (6 atoms, 196 k-points, bands at 4 k-points): 70 s on 16 vCPUs (AMD EPYC)."]}}